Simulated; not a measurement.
{"material": "amorphous Ge₂₁Se₄₀Te₃₉", "family": "selector and phase-change alloys", "design": {"base": "Se", "second": "Te", "second_percent": 39, "third": "Ge", "third_percent": 21, "fourth": null, "fourth_percent": 0}, "nominal_atomic_percent": {"Ge": 21.0, "Se": 40.0, "Te": 39.0}, "method": "One cell of this glass, which learned potentials quenched from the melt and DFT then relaxed. One cell's values scatter about the glass's. The melts were cooled under a load, which was chosen to bring six trial glasses near their measured densities. So fast a quench leaves more disorder than a real glass has, and the composition may really crystallise or unmix. VASP then calculated the cells in r²SCAN+rVV10 at one k-point, without spin. A cell counts as relaxed if no force is over 0.15 eV/Å. A learned potential proposes how the ions follow a strain or a field, and directions in which it slides are pinned. That can leave one cell's modulus a fifth too high. The moduli are Voigt's averages, an upper bound. Neighbours are counted within 0.4 Å of the sum of their covalent radii but not across four-membered rings, and their means are over the atoms. The mean bond length averages each kind of bond's median. The formation energy is from the elements' crystals and molecules, whose runs had their own cutoff and k-meshes, with no correction. The electrons' responses are plain r²SCAN's. The spectrum is of independent electrons on a finer mesh, with the empty bands raised by HSE06's shift. Tauc's line is fitted where α is 100,000 to 400,000 per cm. The index is at 1550 nm, from that spectrum alone. The index leaves out the defects' absorption, below the Tauc gap or under 0.25 eV in r²SCAN. A nearly gapless cell's index can be a fifth from the others'.", "check_against_measurements": {"summary": "Against measurements on chalcogenide films and glasses, this method's mean error, and its root-mean-square error in a change, were: density 3% low and 4% (32 cases, and 1 with no value); Young's modulus 14% low and 20% (32 cases); index 7% high and 11% (18 cases); dielectric constant κ 4% high and 24% (8 cases, and 2 with no value); Tauc gap 22% low and 29% (27 cases). Over amorphous materials of all sorts, they were 1% high and 2% for 50 bond lengths, and 1% high and 13% for 53 coordination numbers. Between like materials the Tauc gap did no better than predicting no change. There were too few cases to judge dielectric constant κ. No formation energy or thermal conductivity was compared.", "properties": {"density": {"bar": "met", "least_change_taken_as_resolved": "10%"}, "Young's modulus": {"bar": "missed, with an error in a change of 20%, against a bar of 13% and 44% for predicting no change", "least_change_taken_as_resolved": "22%"}, "refractive index": {"bar": "missed, with an error in a change of 11%, against a bar of 3.5% and 22% for predicting no change", "least_change_taken_as_resolved": "13%"}, "mean bond length": {"bar": "missed, with an error in a change of 2.7% among films, against a bar of 2% and 22% for predicting no change", "least_change_taken_as_resolved": "4%"}, "mean coordination number": {"bar": "missed, with an error in a change of 13% (15% among films), against a bar of 10% and 69% for predicting no change", "least_change_taken_as_resolved": "17%"}}, "failed": {"Tauc gap, between like materials": "an error in a change of 29%, against a bar of 9% and 24% for predicting no change"}}, "atoms_in_the_cell": {"Ge": 21, "Se": 40, "Te": 39}, "density_g_per_cm3": 4.894, "youngs_modulus_gpa": 16.423, "mean_coordination": 2.48, "mean_bond_length_angstrom": 2.529, "formation_energy_ev_per_atom": -0.06, "bulk_modulus_gpa": 12.042, "shear_modulus_gpa": 6.452, "failures": [], "structure_from_the_learned_potential": {"cubic_cell_side_angstrom": 14.753, "positions_angstrom": {"Ge": [[12.853, 14.361, 14.01], [10.807, 6.01, 13.306], [7.041, 3.139, 9.865], [9.754, 11.067, 9.426], [1.038, 7.417, 6.707], [10.003, 9.482, 6.198], [12.322, 12.074, 5.041], [4.925, 4.951, 1.043], [9.988, 5.076, 10.506], [6.338, 0.232, 7.318], [10.725, 5.267, 1.734], [7.899, 10.136, 12.44], [2.894, 6.395, 3.741], [4.53, 2.716, 3.84], [13.025, 6.588, 14.227], [7.692, 7.672, 6.684], [7.796, 3.995, 2.995], [4.757, 7.226, 6.647], [10.815, 12.423, 12.616], [4.736, 11.589, 2.791], [14.121, 12.189, 2.04]], "Se": [[10.454, 14.215, 14.153], [4.705, 3.448, 9.434], [6.53, 5.651, 6.4], [6.038, 4.907, 13.701], [13.208, 12.467, 12.593], [8.372, 8.731, 4.65], [6.4, 5.882, 2.624], [9.682, 13.145, 10.626], [6.876, 8.26, 13.415], [7.664, 5.398, 10.147], [6.712, 12.209, 12.785], [9.006, 11.401, 7.176], [13.434, 8.853, 13.613], [2.495, 9.827, 9.262], [5.951, 10.0, 1.479], [9.844, 7.617, 7.696], [9.277, 6.504, 0.301], [9.736, 5.047, 3.901], [13.984, 14.5, 1.339], [10.647, 7.229, 11.284], [12.2, 9.725, 5.399], [5.814, 11.76, 4.931], [12.173, 11.044, 1.574], [10.098, 10.3, 13.367], [2.567, 10.569, 3.009], [4.247, 8.186, 4.55], [3.449, 4.439, 5.051], [4.451, 2.638, 1.483], [12.825, 6.386, 1.858], [13.408, 1.592, 12.846], [2.887, 6.304, 7.779], [14.593, 12.249, 4.384], [10.496, 3.811, 12.451], [5.951, 8.919, 7.77], [1.39, 11.248, 1.071], [3.501, 0.62, 4.567], [6.784, 2.626, 4.68], [0.681, 6.947, 4.394], [11.892, 13.419, 6.987], [8.009, 9.652, 10.146]], "Te": [[13.958, 0.73, 9.697], [13.754, 6.363, 7.904], [12.152, 10.068, 9.603], [9.952, 0.502, 4.897], [7.606, 13.756, 1.497], [4.158, 5.379, 12.085], [11.198, 3.991, 8.448], [3.576, 12.603, 7.684], [5.04, 0.368, 11.713], [0.647, 2.755, 3.147], [2.611, 12.588, 11.72], [2.156, 0.063, 8.539], [1.062, 1.114, 5.416], [10.96, 2.762, 0.966], [4.316, 1.954, 7.365], [4.507, 8.275, 12.134], [1.678, 7.806, 10.728], [4.434, 11.219, 13.374], [8.187, 11.06, 2.012], [0.041, 3.898, 7.077], [6.687, 14.18, 4.767], [14.587, 2.977, 14.714], [8.302, 1.894, 7.889], [0.918, 9.955, 7.258], [2.993, 1.956, 12.795], [6.013, 12.98, 8.928], [0.108, 5.181, 13.078], [1.228, 8.848, 13.256], [13.019, 3.74, 4.072], [10.869, 13.014, 3.095], [13.417, 12.436, 8.781], [7.392, 1.697, 12.02], [0.826, 3.016, 9.594], [11.102, 1.429, 9.461], [2.756, 6.354, 1.164], [8.213, 2.611, 0.827], [1.878, 14.316, 13.723], [12.353, 1.643, 5.736], [4.857, 13.775, 1.336]]}}, "structure_relaxed_by_dft": {"cubic_cell_side_angstrom": 14.855, "positions_angstrom": {"Ge": [[12.894, 14.337, 14.214], [10.97, 5.869, 13.359], [7.246, 3.052, 9.701], [9.92, 11.008, 9.657], [1.088, 7.434, 6.738], [10.14, 9.571, 6.351], [12.408, 12.197, 5.066], [4.873, 5.127, 0.845], [10.176, 4.988, 10.512], [6.56, 0.024, 7.407], [10.681, 5.328, 1.732], [7.936, 10.175, 12.589], [2.984, 6.528, 3.781], [4.466, 2.783, 3.612], [13.139, 6.418, 14.407], [7.796, 7.719, 6.725], [7.705, 4.032, 2.873], [4.847, 7.257, 6.71], [10.825, 12.337, 12.892], [4.786, 11.869, 2.903], [14.252, 12.163, 2.12]], "Se": [[10.48, 14.165, 14.374], [4.97, 3.476, 9.053], [6.636, 5.718, 6.276], [5.92, 4.971, 13.567], [13.218, 12.43, 12.801], [8.503, 8.912, 4.767], [6.353, 5.939, 2.494], [9.739, 13.058, 10.875], [6.772, 8.372, 13.593], [7.877, 5.329, 9.993], [6.845, 12.322, 12.737], [9.139, 11.435, 7.445], [13.456, 8.686, 13.709], [2.384, 9.901, 9.374], [6.048, 10.408, 1.538], [9.95, 7.63, 7.754], [9.368, 6.54, 0.147], [9.588, 5.127, 3.857], [14.07, 14.486, 1.432], [10.933, 7.098, 11.318], [12.318, 9.846, 5.505], [5.611, 11.61, 5.144], [12.324, 10.994, 1.673], [10.057, 10.253, 13.704], [2.569, 10.995, 3.196], [4.275, 8.317, 4.692], [3.525, 4.49, 4.979], [4.208, 2.86, 1.261], [12.786, 6.428, 1.934], [13.213, 1.499, 13.089], [2.958, 6.321, 7.808], [14.718, 12.332, 4.468], [10.56, 3.696, 12.46], [6.062, 8.87, 7.933], [1.395, 11.196, 1.156], [3.351, 0.679, 4.175], [6.709, 2.456, 4.372], [0.738, 7.001, 4.414], [11.987, 13.509, 7.042], [8.271, 9.477, 10.364]], "Te": [[14.378, 0.761, 10.024], [13.868, 6.428, 7.911], [12.379, 10.141, 9.712], [9.984, 0.619, 4.566], [7.771, 14.126, 1.324], [4.161, 5.757, 11.923], [11.29, 3.864, 8.403], [3.468, 12.782, 7.612], [4.874, 0.506, 11.459], [0.499, 3.174, 3.226], [2.558, 12.59, 11.976], [2.153, 0.292, 8.383], [1.117, 1.388, 5.421], [10.959, 2.857, 0.937], [4.518, 1.783, 7.195], [4.497, 8.606, 12.334], [1.583, 7.849, 10.764], [4.591, 11.601, 13.679], [8.278, 11.571, 2.331], [0.07, 3.917, 7.166], [7.218, 13.601, 5.197], [14.48, 2.736, 0.251], [8.567, 1.687, 7.851], [0.879, 9.969, 7.316], [2.786, 1.966, 12.663], [5.775, 13.016, 9.095], [0.32, 4.991, 13.663], [1.131, 8.742, 13.336], [12.87, 3.895, 4.212], [11.01, 13.109, 3.037], [13.538, 12.546, 8.807], [7.295, 1.65, 11.93], [0.94, 3.162, 9.707], [11.577, 1.412, 9.578], [2.901, 6.773, 1.202], [8.183, 2.806, 0.622], [1.783, 14.48, 13.798], [12.28, 1.657, 5.683], [5.018, 14.279, 1.912]]}}, "run_times": ["melt and quench on a learned NEP in LAMMPS, and an anneal on PET-MAD-S 1.6, 6 runs (100 atoms): 1,373 to 1,535 s each on 4 vCPUs (AMD EPYC).", "r²SCAN+rVV10 relaxation in VASP, 6 runs (100 atoms): 944 to 3,338 s each on 16 vCPUs (AMD EPYC).", "r²SCAN response to a field in VASP (100 atoms): 6,424 s on 16 vCPUs (AMD EPYC).", "r²SCAN+rVV10 force constants in VASP (100 atoms): 749 s on 16 vCPUs (AMD EPYC).", "r²SCAN+rVV10 elastic constants in VASP, 6 runs (100 atoms): 882 to 2,083 s each on 16 vCPUs (AMD EPYC, Intel Xeon).", "HSE06 levels in VASP, 4 runs (100 atoms): 167 to 243 s each on 16 vCPUs (AMD EPYC, Intel Xeon).", "r²SCAN optical spectrum in VASP, 4 runs (100 atoms): 486 to 995 s each on 16 vCPUs (AMD EPYC, Intel Xeon).", "r²SCAN response to a field in VASP, with no result, 3 runs: 77 to 13,904 s each on 16 vCPUs (AMD EPYC, Intel Xeon)."]}